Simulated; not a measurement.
{"formula": "KNiPO4", "space_group": "Pna2_1", "property": "electronic permittivity and Born charges", "method": {"name": "HSE06 perturbation theory, with the ions held, on the structure from r²SCAN+U (U = 2.4 eV on Ni), in its magnetic order", "program": "dft", "known_error": "In our tests of HSE06 on 15 magnetic insulators, beside four in which it gave no value or didn't finish, the electronic permittivity was typically 6% from the measured one, and no crystal's mean error was much over 10%, except in two compounds of Eu, whose values were 20 and 51% too high."}, "notes": ["The indices and the reflectance, at normal incidence, hold well below the gap and above the vibrations, and the polarisability is by Clausius and Mossotti's relation. A single permittivity is a mean over directions, and the single index and the reflectance follow from the mean electronic permittivity. The principal indices are listed lowest first, and the birefringence is their spread.", "Tensors have x along a and y in the plane of a and b, and a Born tensor is that of the atom at its site's listed position, with a row for each direction of the field. An element's sites are numbered in the structure's order.", "The structure's stability wasn't tested in HSE06.", "The remaining notes are on the crystal's structure and ground state.", "A real form can lie above another if it is made at high pressure or temperature. DFT can also misrank two forms, as r²SCAN puts rutile above anatase, and hcp Co above bcc.", "In our tests on oxides of divalent Mn or Ni, the gap in r²SCAN with a U was mostly too narrow, by up to 1.8 eV.", "r²SCAN+U can choose the wrong magnetic order, or give one to a crystal that really has none."], "structure": {"cell": {"a": 8.653, "b": 9.251, "c": 4.906}, "sites": [["K", "4a", -0.0006, 0.1849, 0], ["Ni", "4a", 0.154, 0.5427, 0.023], ["P", "4a", 0.2095, 0.374, 0.4569], ["O", "4a", 0.0478, 0.4161, 0.3342], ["O", "4a", 0.1827, 0.9826, 0.8121], ["O", "4a", 0.2121, 0.3858, 0.7679], ["O", "4a", 0.2459, 0.2181, 0.3731]], "relaxed_in": "r²SCAN+U (U = 2.4 eV on Ni)", "starting_structure": "a measured one from the Crystallography Open Database"}, "values": {"electronic_permittivity": 2.58, "refractive_index": 1.61, "principal_refractive_indices": [1.578, 1.606, 1.632], "birefringence": 0.053, "reflectance_below_the_gap": 0.054, "electronic_polarisability_Å3_per_formula_unit": 8.08, "electronic_permittivity_tensor": [[2.49, 0, 0], [0, 2.58, 0], [0, 0, 2.66]], "born_charges_e": [{"site": "K", "mean": 1.21, "tensor": [[1.32, 0.04, -0.05], [0.08, 1.18, 0.06], [-0.03, 0.06, 1.13]]}, {"site": "Ni", "mean": 2.07, "tensor": [[1.93, 0.14, 0.15], [0.1, 2.04, -0.49], [0.16, -0.33, 2.24]]}, {"site": "P", "mean": 3.35, "tensor": [[2.84, -0.55, -0.02], [-0.26, 3.54, 0.2], [-0.01, -0.44, 3.66]]}, {"site": "O1", "mean": -1.69, "tensor": [[-2.2, 0.29, -0.05], [0.26, -1.27, 0.22], [0.03, 0.32, -1.59]]}, {"site": "O2", "mean": -1.6, "tensor": [[-1.57, 0.21, -0.04], [0.19, -1.61, 0.37], [-0.06, 0.49, -1.63]]}, {"site": "O3", "mean": -1.64, "tensor": [[-1.08, 0.15, 0.11], [0.12, -1.28, -0.37], [0.06, -0.26, -2.57]]}, {"site": "O4", "mean": -1.69, "tensor": [[-1.24, 0.73, 0.01], [0.52, -2.6, -0.15], [-0.04, 0.04, -1.23]]}]}, "ground_state": {"method": "r²SCAN+U", "program": "dft", "energy_above_hull_meV_per_atom": 28, "magnetic_order": "antiferromagnetic"}, "notes_on_the_results": {"notes": ["The remaining notes are on the crystal's structure and ground state.", "The crystal lies 28 meV per atom above another structure of this formula, one from OQMD in space group R-3."]}, "run_times": {"this_property": ["HSE06 single point (28 atoms, 12 k-points, spin-polarised): 2.2 min on 16 vCPUs (Intel Xeon).", "HSE06 DFPT permittivity and Born charges with their ground state (28 atoms, 12 k-points, further k-points of its own for the field's response, spin-polarised): 6.3 min on 32 vCPUs (Intel Xeon).", "Together these used 4.0 vCPU-hours."]}}